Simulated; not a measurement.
{"fragment": "CH3CHO", "formula": "C2H4O", "face": "δ-Ni₂Si(100)", "about": "Part of a network of reactions for the thermal atomic layer deposition of Ni2Si on itself. The slab was cut from the crystal at rev-vdW-DF2's lattice (a = 5.016, b = 3.715, c = 7.040 Å), and is 6.9 Å thick, with its lowest 44% of atoms held and Ni outermost. In rev-vdW-DF2 it had the lowest surface energy, by only 1 to 3%, of 57 endings of 9 low-index faces that aren't polar, each in its smallest cell, at chemical potentials midway between those of the film's equilibria with its two neighbouring solids. In rev-vdW-DF2's tests of this slab with Cl, CO and an adatom, a finer k-mesh than the energies' moved an energy of adsorption by up to 0.007 eV (0.5%), a wider cell (where the site was the same) by 0.009 eV (0.7%), and more held layers by 0.07 eV (5.0%), where the percentages are of those energies' mean size. The film is taken to be this form of the crystal, though it may grow in another, or be amorphous.", "method": "Plane-wave PAW DFT. rev-vdW-DF2 made the structures and vibrations, from starts that learned potentials proposed, and r²SCAN+rVV10, optB88-vdW and RPBE are single points on those structures. optB88-vdW is close kin to rev-vdW-DF2, so their agreement shows little, and RPBE has no dispersion, so it binds large fragments too weakly. A star marks what is adsorbed. Each fragment is alone in its cell on a clean face, where a film that grows is crowded and rough. Energies are electronic, with no zero-point energy unless they say so. The slab is Ni48Si24, with its lowest 32 atoms held, in a cell of 1.05 nm² by 25 Å, with a dipole correction. Its k-mesh is 2×2 shifted for structures and 3×3 for energies, which are extrapolated from a Gaussian smearing of 0.2 eV. Each energy had a search for lower electronic states. rev-vdW-DF2's also tested for a magnet, and the other methods have spin only where it found one. Free molecules and solids were relaxed in rev-vdW-DF2 too, in cells and meshes of their own, and each method has one cutoff for them and the slab. Atoms count as bonded within 1.22 times the sum of their covalent radii plus 0.1 Å, and hollows of different stacking aren't told apart. Wavenumbers are with the slab held still, so by the reduced mass the stretch of a bond to one of its atoms is too low, by up to about half where that atom is much the lighter.", "search": "The learned potential PET-MAD relaxed 112 starts, which were made by docking it at random sites. It then tried 64 changes to the lowest. Another learned potential relaxed 144 more starts. DFT relaxed 5 of the proposed structures.", "known_errors": ["Against 9 binding energies of H, O and small molecules on Ru, Rh and Ir, derived from measurements, the mean absolute error was 0.33 eV (29% of the mean size) in rev-vdW-DF2, 0.49 (43%) in r²SCAN+rVV10, 0.33 (29%) in optB88-vdW and 0.29 (25%) in RPBE. In rev-vdW-DF2, all of them were too strong. RPBE's error is mostly that of NH₃ and two alkanes, which it binds too weakly or not at all. In rev-vdW-DF2, 7 differences between them of over 0.2 eV (0.61 on average) were 25% off, and 100% had the right sign. So rev-vdW-DF2 missed our pass mark (0.2 eV and 25%, with differences under 50% off and 85% right in sign). Trends between faces are barely tested. No measured case had a halogen, a precursor or a large ligand, or was on Mo or a compound.", "A random 75 early fragments were searched again, about three times as hard and from another seed. In rev-vdW-DF2 that found a state over 0.1 eV lower (3% of a mean formation energy) in 6 of them, by at most 0.8 eV. The larger ones among them had had about 50 to 65 starts on PET-MAD, where later ones have 112."], "adsorption_energy_eV": {"reaction": "CH3CHO(g) → CH3CHO*", "rev-vdW-DF2": -0.94, "r²SCAN+rVV10": -1.1, "optB88-vdW": -0.97, "RPBE": -0.34, "range": "0.76 eV, 91% of their mean size (0.16 eV without RPBE)", "signs": "agree"}, "formation_energy_eV": {"reaction": "2 CH4(g) + H2O(g) → CH3CHO* + 3 H2(g)", "rev-vdW-DF2": 1.6, "r²SCAN+rVV10": 1.78, "optB88-vdW": 1.51, "RPBE": 2.37, "range": "0.86 eV, 47% of their mean size (0.27 eV without RPBE)", "signs": "agree"}, "desorption": {"about": "Whole, by detailed balance with an ideal gas, assuming that every collision sticks with no barrier, on 15 sites a nm². It may react sooner. The adsorbate's atoms vibrate harmonically on a rigid slab, with imaginary modes and those under 50 cm⁻¹ raised to that, which understates the entropy of what is loosely bound.", "°C": [200, 300, 400], "rev-vdW-DF2_zero_point_change_on_adsorbing_eV": 0.04, "free_energy_of_adsorption_at_10_Pa_eV": {"rev-vdW-DF2": [0.28, 0.53, 0.77], "r²SCAN+rVV10": [0.13, 0.38, 0.62], "optB88-vdW": [0.25, 0.5, 0.74]}, "log10_rate_constant_per_s": {"rev-vdW-DF2": [7.1, 8.7, 9.7], "r²SCAN+rVV10": [5.5, 7.3, 8.6], "optB88-vdW": [6.8, 8.4, 9.5], "range": [1.6, 1.4, 1.1]}, "unbound_at_this_structure_or_too_weakly_bound_for_a_rate_in": ["RPBE"]}, "in_rev-vdW-DF2": {"bonded": "O to 1 Ni", "bonds_to_the_slab_Å": {"O7–Ni(s)": [1.93]}, "own_bonds_Å": {"C1–H2": 1.11, "C1–H3": 1.1, "C1–H4": 1.11, "C1–C5": 1.48, "C5–H6": 1.11, "C5–O7": 1.24}, "bader_charge_e": -0.05, "bader_charges_e": {"C1": -0.02, "H2": 0.06, "H3": 0.03, "H4": 0.06, "C5": 0.89, "H6": 0.04, "O7": -1.1}, "work_function_eV": {"clean": 4.95, "with_it": 4.06}, "d_band_centre_of_the_bonded_atoms_when_clean_eV": -1.33, "largest_move_of_a_slab_atom_Å": 0.11, "wavenumbers_cm-1": "21 60 74 136 165 263 293 521 689 947 1047 1066 1304 1373 1386 1401 1591 2829 2906 2914 3048", "poses_and_their_eV_above_it_on_the_structures_mesh": [["O to 1 Ni", 0.0], ["C to 1 Ni; O to 1 Si", 0.02], ["O to 1 Ni", 0.02], ["C to 1 Ni; H to 1 Ni; O to 1 Ni", 0.04]], "structure_Å": "C1 0.00 0.00 2.64; H2 -0.20 -0.90 2.04; H3 -0.59 -0.02 3.57; H4 -0.33 0.85 2.00; C5 1.45 0.12 2.91; H6 1.80 0.20 3.96; O7 2.32 0.14 2.04; Ni(s) 2.27 0.13 0.11"}, "run_times": ["a search for a fragment's poses with the learned potential PET-MAD (79 atoms): 543 s on 16 vCPUs (AMD EPYC).", "relaxations with a learned potential, and not DFT (79 atoms): 16 s on one shared H100.", "rev-vdW-DF2 relaxation of a slab, 6 runs (72 to 79 atoms): 23 to 632 s each on 16 vCPUs (AMD EPYC, Intel Xeon).", "rev-vdW-DF2 single point on a slab, with a search for lower electronic states, 4 runs (72 to 79 atoms): 17 to 463 s each on 16 vCPUs (AMD EPYC).", "r²SCAN+rVV10 single point on a slab, with a search for lower electronic states, 2 runs (72 to 79 atoms): 100 to 248 s each on 16 vCPUs (AMD EPYC, Intel Xeon).", "optB88-vdW single point on a slab, with a search for lower electronic states, 2 runs (72 to 79 atoms): 37 to 58 s each on 16 vCPUs (AMD EPYC).", "RPBE single point on a slab, with a search for lower electronic states, 2 runs (72 to 79 atoms): 30 to 37 s each on 16 vCPUs (AMD EPYC).", "rev-vdW-DF2 force constants of an adsorbate by finite differences in the DFT code, 2 runs (79 atoms): 240 to 1,366 s each on 16 vCPUs (AMD EPYC, Intel Xeon)."]}